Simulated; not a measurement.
{"formula": "Y5Co2In2", "space_group": "P-1", "property": "orbital make-up of the electronic states", "method": {"name": "r²SCAN, with Löwdin's projections of the states", "program": "our DFT code", "known_error": "In our tests on 61 crystals, our DFT code and VASP agreed within 0.05 eV on a centre and 1 point on a share nine times in ten, but another choice of orbitals often changes a share by 10 to 60% of itself, and typically moves a centre by 0.1 eV, or by 0.3 for an early metal's d and 0.7 for a metal's p."}, "notes": ["Our DFT code projects the states on free atoms' orbitals, made orthogonal by Löwdin's method, and our own script averages over energy, so counts and shares are approximate.", "A shell's centre is the mean energy of the middle 80% of its filled states, over all its element's atoms, and its marks are the means around their 10% and 90% points. Its count includes its share of the bonds, so a formally empty shell has one too.", "Energies are from the Fermi level, and states are counted down to −12 eV, or −17 for Y 4d, In 5s and In 5p. A shell may have gaps between its marks, so its centre is a mean and needn't be a level. Weight in a distant band can pull a mark far out, and the centre too.", "Densities of states are of both spins, and are converged to about 5%, except beside narrow peaks and in dips. Those at the Fermi level are averaged over about 0.1 eV, so beside a steep edge they take in its tail.", "The rest of the states lies in shells that aren't named, such as most elements' outer s, or in no orbital, as between the atoms. Most metals' empty p shells aren't projected on, so their neighbours' counts and shares take in part of that weight.", "The d shell of Y is wide enough to take in part of the neighbours' states, so its weight in the filled states and at the Fermi level can be too high.", "These states are calculated without spin–orbit coupling, which would split In 5p.", "The remaining notes are on the crystal's structure and ground state.", "r²SCAN puts the magnetic metals Cr, Fe and Co too low in energy beside many of their compounds, so one that has been made can seem unstable, most of all where that element is among its competing phases.", "r²SCAN can give a metal moments that are too large, or that the real one lacks, and can choose the wrong order."], "structure": {"cell": {"a": 7.359, "b": 7.491, "c": 8.687, "alpha": 109.73, "beta": 90.16, "gamma": 90.44}, "sites": [["Y", "1a", 0, 0, 0], ["Y", "1e", 0.5, 0.5, 0], ["Y", "2i", 0.1732, 0.2355, 0.7777], ["Y", "2i", 0.1755, 0.4255, 0.2622], ["Y", "2i", 0.3248, 0.7352, 0.7759], ["Y", "2i", 0.3264, 0.9222, 0.262], ["Co", "2i", 0.1069, 0.6073, 0.0037], ["Co", "2i", 0.3943, 0.1072, 0.0019], ["In", "2i", 0.033, 0.8224, 0.5493], ["In", "2i", 0.4603, 0.3226, 0.5478]], "relaxed_in": "r²SCAN", "starting_structure": "a calculated one from the Alexandria database"}, "values": {"filled_shells": {"Y 4d": {"electrons_per_atom": 2.1, "centre_eV": -1.64, "lower_mark_eV": -4.0, "upper_mark_eV": -0.4}, "Co 3d": {"electrons_per_atom": 7.9, "centre_eV": -1.94, "lower_mark_eV": -3.2, "upper_mark_eV": -0.7}, "In 5s": {"electrons_per_atom": 1.2, "centre_eV": -5.58, "lower_mark_eV": -7.1, "upper_mark_eV": -2.8}, "In 5p": {"electrons_per_atom": 2.4, "centre_eV": -1.78, "lower_mark_eV": -4.5, "upper_mark_eV": -0.5}}, "states_at_the_fermi_level_per_eV_per_atom": 0.51, "mean_states_per_eV_per_atom_in_ranges_from_the_fermi_level": {"−1.5 to 0 eV": 0.97, "−0.3 to 0 eV": 0.58, "0 to 0.3 eV": 0.61, "0 to 1.5 eV": 1.03}, "shares_at_the_fermi_level_percent": {"Y 4d": 53, "Co 3d": 20, "In 5p": 14, "In 5s": 1, "the rest": 13}, "states_at_the_fermi_level_per_eV_per_atom_of_its_element": {"Y 4d": 0.49, "Co 3d": 0.45, "In 5s": 0.021, "In 5p": 0.33}}, "ground_state": {"method": "r²SCAN", "program": "our DFT code", "energy_above_hull_meV_per_atom": 124, "magnetic_order": "antiferromagnetic"}, "notes_on_the_results": {"notes": ["Within 1.5 eV of the Fermi level the density of states, per eV and atom and averaged over about 0.1 eV, is highest (1.36) at −1.10 eV. It stays above half of that from −2.83 to −0.28 eV, which reaches beyond those 1.5 eV. Within 1.5 eV of the Fermi level it is lowest (0.51) at the Fermi level.", "The remaining notes are on the crystal's structure and ground state.", "The crystal's relaxation began in space group Cmce with 18 atoms in the primitive cell, and didn't keep that symmetry."]}, "run_times": {"this_property": ["Our DFT code, r²SCAN single point with density of states (36 atoms, 80 k-points, 392-point k-mesh for the density of states, spin-polarised): 16 min on 16 vCPUs (Intel Xeon)."]}}